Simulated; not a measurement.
{"property": "energy of a planar fault", "host": "Hf", "host_structure": "hcp", "fault": "I1 stacking fault on (0 0 0 1)", "condition": "+2% of biaxial strain", "series": ["The I1 stacking fault on (0 0 0 1) in hcp Hf, by biaxial strain"], "definition": "The energy is the excess over the perfect crystal, for each unit of the fault's area. The strain lies in the fault's plane, and the crystal is free along the normal.", "method": "r²SCAN, with plane waves and PAW, in a periodic cell of 11 atoms with no vacuum, and one fault in its 27 Å. The stacking defines the structure, so none was searched for. The atoms and the cell relaxed along the normal, keeping the threefold symmetry. The plane waves faded out smoothly about a cutoff of 330 eV, with Gaussian smearing of 0.2 eV, and energies are taken to zero width. It was relaxed on 19×19×3 (generalised) k-points, and its energy is on 34×34×4 (generalised). The DFT code's search for lower electronic states ran on each final structure, and included magnetic ones. PBEsol, RPBE and LDA repeated it as single points on r²SCAN's structures, at 300, 300 and 300 eV. The structures were scaled by 0.989 for PBEsol, 1.012 for RPBE and 0.977 for LDA, which brings the pure host to that functional's own volume. There is no spin–orbit coupling, and no vibration or temperature. Neighbours are listed out to 3.81 Å, or to 1.22 times the nearest one's distance if that is more.", "known_errors": "Against measured intrinsic faults in eight fcc metals, three of them from compilations, the median error was 7% (11 mJ/m²) in r²SCAN, 9% in PBEsol and 21% in RPBE. Other stackings weren't checked, nor any hcp metal but Co. Cells half as long again moved 14 faults' energies by 1.2 mJ/m² (0.5%) on average, and at most by 9 (2.5%). A metal's expansion is an estimate, corrected by the finer mesh's stress and a guessed stiffness, and can differ by 0.05 Å from its relaxed structure's. The effect of strain or of carriers hasn't been checked against measurements.", "fault_energy_mJ_per_m2": {"r2SCAN": 214, "PBEsol": 200, "RPBE": 181, "LDA": 210}, "agreement": "The methods agree on the sign. They span 33, or 16% of their mean size.", "at_the_fault_r2SCAN": {"energy_for_each_cell_of_the_plane_meV": 122.9, "area_of_that_cell_ang2": 9.22, "on_the_coarser_mesh_mJ_per_m2": 214, "expansion_along_the_normal_ang": 0.06, "layers_by_cubic_or_hexagonal_stacking": "hhhhhchhhhh", "nearest_inequivalent_atoms": [{"element": "Hf", "height_ang": -5.02, "stacking": "hexagonal", "neighbours_ang": "3 Hf at 3.116, 3 Hf at 3.135, 6 Hf at 3.262"}, {"element": "Hf", "height_ang": -2.51, "stacking": "hexagonal", "neighbours_ang": "3 Hf at 3.135, 3 Hf at 3.141, 6 Hf at 3.262"}, {"element": "Hf", "height_ang": 0.0, "stacking": "cubic", "neighbours_ang": "6 Hf at 3.141, 6 Hf at 3.262"}]}, "perfect_crystal_r2SCAN": {"space_group": "P6_3/mmc (194)", "unstrained_cell_to_which_the_indices_refer": {"a_ang": 3.198, "b_ang": 3.198, "c_ang": 5.047, "alpha": 90.0, "beta": 90.0, "gamma": 120.0}, "bulk_modulus_at_fixed_shape_and_sites_GPa": 110, "stress_xx_yy_zz_GPa_tension_positive": [4.2, 4.2, 0.0], "atoms": [{"element": "Hf", "neighbours_ang": "6 Hf at 3.124, 6 Hf at 3.262"}]}, "structure_r2SCAN": {"space_group": "R-3m (166)", "cell_ang": [[3.262, 0.0, 0.0], [1.631, 2.825, 0.0], [-1.631, 0.942, 27.472]], "atoms_ang": ["Hf 0.000 0.000 -0.031", "Hf 1.631 0.942 2.458", "Hf 1.631 2.825 4.956", "Hf 1.631 0.942 7.438", "Hf 1.631 2.825 9.944", "Hf 1.631 0.942 12.458", "Hf 0.000 1.884 14.972", "Hf 1.631 0.942 17.478", "Hf 0.000 1.884 19.961", "Hf 1.631 0.942 22.459", "Hf 0.000 1.884 24.947"]}, "run_times": ["r²SCAN relaxation of the perfect crystal, in the DFT code (2 atoms): 20 s on 8 vCPUs (AMD EPYC).", "r²SCAN relaxation of a fault, with single points of it and of the perfect crystal, in the DFT code (11 atoms): 387 s on 16 vCPUs (AMD EPYC 9755).", "PBEsol search for the perfect crystal's volume, in the DFT code (2 atoms): 12 s on 8 vCPUs (Intel Xeon).", "PBEsol single points on r²SCAN's structures, in the DFT code (11 atoms): 169 s on 16 vCPUs (Intel Xeon 6975P-C).", "RPBE search for the perfect crystal's volume, in the DFT code (2 atoms): 15 s on 8 vCPUs (Intel Xeon).", "RPBE single points on r²SCAN's structures, in the DFT code (11 atoms): 175 s on 16 vCPUs (Intel Xeon 6975P-C).", "LDA search for the perfect crystal's volume, in the DFT code (2 atoms): 11 s on 8 vCPUs (Intel Xeon).", "LDA single points on r²SCAN's structures, in the DFT code (11 atoms): 132 s on 16 vCPUs (AMD EPYC 9755)."]}